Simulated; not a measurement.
{"formula": "Fr2SnCl6", "space_group": "Fm-3m", "property": "electric field gradients and quadrupole couplings", "method": {"name": "r²SCAN+rVV10", "program": "dft", "known_error": "In our tests on 74 crystals, 83 quadrupole couplings of various elements lay typically 10% from the measured ones, and within 25% four times in five, though small ones can be far off."}, "notes": ["The gradients are for atoms at rest. Vzz is the tensor's principal value of largest size. A coupling is the size of eQVzz/h, for the isotope's tabulated quadrupole moment Q (Stone, IAEA, INDC(NDS)-0833, 2021).", "Spin–orbit coupling is left out, which can move the gradients at and beside Sn. In our tests it moved some heavy elements' by next to nothing, and Bi's in Bi₂Se₃ by over half.", "The remaining notes are on the crystal's structure and ground state.", "Nearly all the compounds of Fr from which the hull is built are copies of like elements' compounds, so a missing competing phase is likelier than usual.", "The gap of a halide in r²SCAN+rVV10 is typically 25 to 35% too narrow, by our tests."], "structure": {"cell": {"a": 10.436}, "sites": [["Fr", "8c", 0.25, 0.25, 0.25], ["Sn", "4a", 0, 0, 0], ["Cl", "24e", 0.2352, 0, 0]], "relaxed_in": "r²SCAN+rVV10", "starting_structure": "a guess, made by putting other elements into another crystal's structure, with its cell estimated from like compounds, by learned potentials and a fit to DFT's volumes"}, "values": {"sites": {"Fr": {"Vzz_1e21_V_per_m2": 0.0}, "Sn": {"Vzz_1e21_V_per_m2": 0.0}, "Cl": {"Vzz_1e21_V_per_m2": 16.5, "asymmetry": 0.0, "Vzz_axis": "along ⟨100⟩ (towards a neighbouring Sn)", "isotope": "35Cl", "quadrupole_coupling_size_MHz": 32.7, "highest_NQR_line_MHz": 16.3}}}, "ground_state": {"method": "r²SCAN+rVV10", "program": "dft", "energy_above_hull_meV_per_atom": 0, "magnetic_order": "none"}, "notes_on_the_results": {"notes": ["Among the atoms of Cl, Vzz lies along 3 different directions.", "By Löwdin's projections, Cl's p orbital along the axis of Vzz holds 1.63 electrons, and the two across it 1.94 each on average. These counts move charge from anions to cations, so they compare only between sites with like neighbours, and to about 0.03 electron. In our tests such counts followed large changes of a gradient, but not always those of about 10%."]}, "run_times": {"this_property": ["r²SCAN+rVV10 single point with electric field gradients (9 atoms, 5×5×5 k-mesh): 22 s on 4 vCPUs (Intel Xeon).", "r²SCAN+rVV10 single point (9 atoms, 5×5×5 k-mesh): 29 s on 4 vCPUs (Intel Xeon).", "Together these used 3.4 vCPU-minutes."]}}